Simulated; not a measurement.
{"material": "amorphous Sb₄₁Se₅₉", "nominal_atomic_percent": {"Sb": 41.0, "Se": 59.0}, "how_its_cells_were_made": "A learned potential (a NEP) cooled 6 melts of about 100 atoms (starting temperature 1200 K) at 0.7 to 2.1 K/ps, under 0.3 GPa, and another, PET-MAD, annealed them. VASP, in r²SCAN+rVV10 without spin, then relaxed each glass's atoms and volume at 0 K. The melts were cooled under a load, which was chosen to bring six trial glasses near their measured densities. So fast a quench leaves more disorder than a real glass has, and the composition may really crystallise or unmix.", "remarks": ["Some of these results are doubtful; see the notes after them."], "cell": "Number 3 of 5. One cell's values scatter about the glass's.", "atoms_in_the_cell": {"Sb": 40, "Se": 58}, "structure": {"method": "A learned potential's quench, last relaxed in r²SCAN+rVV10 by our DFT code.", "cubic_cell_side_angstrom": 14.508, "positions_angstrom": {"Sb": [[8.81, 13.73, 10.35], [6.2, 8.18, 4.16], [13.55, 8.88, 6.49], [2.42, 12.27, 14.23], [3.98, 6.12, 4.57], [11.46, 2.3, 11.99], [2.74, 3.66, 1.54], [6.7, 1.23, 3.26], [10.06, 3.88, 1.61], [1.52, 0.48, 3.64], [9.91, 8.85, 11.16], [14.29, 3.13, 9.58], [13.82, 10.93, 11.9], [2.91, 2.08, 7.66], [7.73, 11.83, 2.37], [8.52, 6.49, 13.57], [13.93, 11.82, 2.65], [13.44, 13.31, 6.21], [11.4, 11.24, 8.67], [2.51, 6.31, 12.33], [4.84, 13.77, 5.88], [6.42, 10.95, 8.07], [5.68, 4.33, 12.3], [4.81, 0.13, 10.31], [2.84, 8.74, 7.81], [0.99, 5.64, 5.87], [13.82, 2.94, 1.02], [1.38, 8.66, 1.24], [9.66, 8.48, 2.39], [12.97, 5.98, 12.15], [13.04, 6.44, 2.93], [5.68, 7.95, 10.56], [5.15, 0.69, 14.47], [10.46, 14.07, 3.71], [4.29, 11.85, 11.11], [9.15, 2.08, 7.54], [0.36, 14.49, 11.96], [5.58, 9.56, 14.43], [7.51, 5.15, 5.94], [11.24, 4.94, 6.17]], "Se": [[5.29, 2.98, 1.26], [2.64, 6.08, 7.82], [6.82, 14.21, 8.73], [4.61, 14.19, 3.29], [8.68, 10.09, 4.16], [0.59, 5.94, 10.58], [8.08, 10.07, 0.23], [2.23, 2.94, 4.06], [8.05, 13.7, 4.62], [5.95, 6.41, 13.87], [9.48, 9.45, 8.67], [6.01, 8.26, 7.99], [13.4, 9.56, 1.43], [11.41, 12.07, 5.1], [7.92, 4.21, 8.34], [10.15, 12.55, 1.63], [9.93, 13.26, 8.03], [11.71, 2.65, 7.37], [5.16, 11.29, 5.5], [3.2, 3.83, 13.0], [2.05, 9.81, 13.48], [2.1, 1.92, 10.14], [12.91, 0.73, 10.32], [0.68, 6.54, 14.38], [13.36, 6.24, 7.41], [3.15, 8.81, 10.4], [11.26, 7.64, 4.36], [11.46, 4.46, 10.6], [12.27, 8.02, 10.53], [2.31, 14.27, 6.58], [14.05, 3.2, 12.97], [11.4, 11.79, 11.18], [12.67, 4.15, 4.16], [0.42, 9.45, 8.58], [3.97, 11.75, 8.52], [5.31, 3.98, 5.23], [9.01, 3.3, 4.95], [8.89, 3.92, 13.75], [6.71, 10.99, 10.93], [11.61, 5.81, 0.81], [7.75, 6.68, 2.69], [0.76, 0.78, 1.07], [4.67, 5.5, 10.21], [6.34, 1.12, 12.18], [0.49, 2.83, 7.05], [0.41, 11.45, 5.12], [7.52, 0.3, 0.93], [0.78, 12.46, 10.35], [0.93, 8.15, 4.9], [13.64, 12.83, 13.69], [3.64, 6.04, 2.01], [8.57, 6.56, 10.95], [13.52, 0.66, 4.43], [11.49, 1.76, 1.06], [2.02, 11.79, 2.23], [5.04, 12.13, 14.51], [9.25, 1.81, 10.37], [4.75, 9.42, 2.4]]}}, "density": {"method": "The volume that VASP's r²SCAN+rVV10 gave after the learned potential's quench.", "known_error": "It was about 4% under the measured density in 32 chalcogenide glasses and films.", "g_per_cm3": 5.14}, "thermal_conductivity": {"method": "Calculated by the harmonic theory of Allen and Feldman, in r²SCAN+rVV10 without spin, by our plane-wave PAW DFT code. That relaxed the cell's atoms again at its volume, to 0.003 eV/Å, and found its force constants by perturbation theory, at 300 eV and Γ. They were interpolated to 4×4×4 wavevectors, with the long-ranged forces of the Born charges. A mode's diffusivity sums its couplings to the others by the heat flux, and we gave that sum's delta function a Gaussian's standard deviation of 0.33 meV, which is four spacings of the lower half of the modes. The modes have Bose–Einstein statistics, and the structure is frozen at every temperature. Anharmonicity, the long free paths of sound waves, any electrons' heat and a film's interfaces are left out.", "known_error": "It usually reads low, and it failed its check on changes. For about 35 chalcogenide glasses and films at room temperature, it gave a median of about 0.75 of the measured value, and 0.6 to 1.15 for eight in ten. Most bulk selenides read about 0.7, as did Ge₂Sb₂Te₅, the best-measured film, while one laboratory's films and two Te-rich glasses mostly read high. It followed the changes among bulk Ge–Ga–Se glasses, but among like tellurides it did worse than assuming none. Other temperatures are unchecked, and many such glasses soften or crystallise below 600 K.", "cautions": ["Some of these results are doubtful; see the notes after them."], "at_300_k_w_per_m_k": 0.179, "along_x_y_and_z_at_300_k_w_per_m_k": [0.183, 0.191, 0.163], "by_temperature_w_per_m_k": {"100 K": 0.158, "150 K": 0.17, "200 K": 0.175, "250 K": 0.177, "300 K": 0.179, "400 K": 0.18, "500 K": 0.181, "600 K": 0.181}, "notes_on_the_results": {"cautions": ["In this cell, some interpolated modes away from Γ are imaginary, and are left out."]}}, "dielectric_response": {"method": "Perturbation theory in r²SCAN+rVV10 by our DFT code, on one shifted k-point, with the ions' part from the harmonic modes at Γ. One soft mode can dominate that part in a cell.", "known_error": "These weren't checked against measurements, and defect levels in a quenched cell's gap can inflate them. In 99 chalcogenide cells the electronic constant was a median 6% above that of a method in VASP, and the static one 9%. In this cell, the program warned that the k-points may be too few for this response.", "electronic_dielectric_constant": 10.1, "static_dielectric_constant": 25.9, "mean_born_charges_e": {"Sb": 3.02, "Se": -2.08}}, "notes_on_the_results": {"remarks": ["1 of the 6 melts showed Bragg peaks at first, and ended amorphous only when cooled again, faster.", "1 of the 6 melts ended with crystallites or stacked layers, and is left out."]}, "run_times": ["r²SCAN+rVV10 relaxation, perturbation theory with a field and Allen–Feldman sums in our DFT code (98 atoms): 1,157 s on 16 vCPUs (AMD EPYC)."]}